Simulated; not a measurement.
{"formula": "Ba2CaMg", "space_group": "P4mm", "property": "optical response and colour of a metal", "method": {"name": "r²SCAN", "program": "dft", "known_error": "In our tests on 21 metals, its reflectance near 633 nm missed the measured one by 4 percentage points in the median, but by 19 to 28 in copper, TiN and AuAl₂, and in an earlier test by 38 in VN."}, "notes": ["The spectrum is that of independent particles, without local fields or spin–orbit coupling. The free electrons' damping isn't calculated, but taken as 0.1 eV. The transitions between bands are smeared by 0.1 eV, and their lifetimes, which would smooth peaks and dips, are left out.", "A reflectance is a flat surface's at normal incidence, and the colour is that of its mirror reflection in daylight. They and ε are means over polarisations. The film is free-standing and has that mean ε, and the sunlight is AM1.5G. The sphere is far smaller than the wavelength, and a value for a range is a mean over photon energy.", "These are the figures of the magnetic order that is given, and can change much with that order. The plasma energy and colour can be far off if the moments are false.", "The lowest plasmon is taken as the first energy at which ε₁ rises through zero with an ε₂ under 2, or under 5 if that zero is sharp. The strongest peak of energy loss can lie far higher."], "caution": "The crystal's structure or ground state is in some doubt; see the notes after the results.", "values": {"unscreened_plasma_energy_of_free_electrons_eV": 2.28, "least_unscreened_plasma_energy_over_polarisations_eV": 1.33, "polarisation_of_plasmon_and_onset": "across c", "lowest_plasmon_eV": 7.71, "interband_onset_eV": null, "reflectance_percent": {"450 nm": 49, "550 nm": 57, "633 nm": 62, "650 nm": 63}, "permittivity_at_633_nm": {"ε1": -7.1, "ε2": 8.4}, "interband_ε2": {"0.5 eV": 57, "0.75 eV": 41, "1 eV": 25, "1.25 eV": 20, "1.5 eV": 16, "2 eV": 7.9, "3 eV": 4.3, "5 eV": 2.2}, "plasmonic_quality_−ε1/ε2_at_633_nm": 0.84, "colour_CIELAB": {"L*": 80, "a*": 1, "b*": 8, "C*": 8}, "sunlight_absorbed_by_an_opaque_piece_percent": 41, "daylight_through_a_10_nm_film_percent": 49, "width_of_hyperbolic_range_eV": 0.0, "absorption_of_a_small_sphere_in_water_um2_per_um3": {"400 to 700 nm": 45, "700 to 1350 nm": 7.7}, "mean_interband_ε2_from_800_to_2500_nm": 31}, "structure": {"cell": {"a": 4.285, "c": 10.615}, "sites": [["Ba", "1a", 0, 0, 0], ["Ba", "1b", 0.5, 0.5, 0.3439], ["Ca", "1a", 0, 0, 0.6307], ["Mg", "1b", 0.5, 0.5, 0.7843]], "relaxed_in": "r²SCAN", "starting_structure": "a calculated one from the Alexandria database"}, "ground_state": {"method": "r²SCAN", "program": "dft", "energy_above_hull_meV_per_atom": 30, "magnetic_order": "ferromagnetic"}, "notes_on_the_results": {"notes": ["The free electrons' plasma energy is 2.28 eV (2.6 across c and 1.3 along c). The plasmon is given for light polarised across c, where the crystal conducts best. That polarisation's ε₁ first rises through zero at 0.32 eV, but with an ε₂ of 55 that is too damped to count as a plasmon. The lowest zero that is sharp, or has little loss, is the plasmon at 7.71 eV. By axis, the lowest plasmons are: 7.71 eV (a zero at 0.32 eV is too damped) across c and 7.88 eV (a zero at 0.14 eV is too damped) along c.", "Up to 8 eV, the mean ε₂ of the transitions between bands has a local peak of 58 at 0.6 eV. For light polarised across c, the ε₂ of the transitions between bands is already over 1 at 0.3 eV, the lowest energy that is looked at, so no onset is given. A clear window, in which it stays under 1 just above the plasmon, is looked for only where the plasmon lies under 5 eV.", "Between 0.5 and 5 eV, a small sphere of it in water absorbs with its most prominent peak at 3.99 eV, where its cross-section for each volume is 113 μm² per μm³ and ε is −2.1 + 2.3i for the polarisation that absorbs most. The sphere's plasmon needs ε₁ near −3.5 and a small ε₂.", "From 0.54 eV to 0.76 eV, ε₁ is negative for one polarisation and positive for another, and that is the widest of several such stretches. But to count as hyperbolic it has to be larger in size than ε₂ in both, and no such range is 0.05 eV wide. Within that stretch it comes nearest at 0.64 eV, where ε is −9.8 + 54i across c and 11 + 53i along c.", "The remaining notes are on the crystal's structure and ground state.", "DFT often gives a metal weak moments that the real one lacks, so this one's may not be real."]}, "run_times": {"this_property": ["r²SCAN single point with independent-particle optics (4 atoms, 1,152 k-points, 89 bands, k·p interpolation between the k-points, spin-polarised): 8.9 min on 4 vCPUs (Intel Xeon)."]}}